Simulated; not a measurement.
{"material": "amorphous Ta₆₁Al₃₉ oxide", "family": "amorphous high-κ oxides", "design": {"base": "Ta", "second": "Al", "second_percent": 39, "third": null, "third_percent": 0, "fourth": null, "fourth_percent": 0, "nitrogen": 0}, "nominal_atomic_percent": {"Al": 12.54, "O": 67.85, "Ta": 19.61}, "method": "One cell of this glass, which learned potentials quenched from the melt and DFT then relaxed. One cell's values scatter about the glass's. Springs kept the hot anions from pairing. So fast a quench leaves more disorder than a real glass has, and the composition may really crystallise or unmix. VASP then calculated the cells in r²SCAN+rVV10 at one k-point, without spin. A cell counts as relaxed if no force is over 0.15 eV/Å. A learned potential proposes how the ions follow a strain or a field, and directions in which it slides are pinned. That can leave one cell's modulus a fifth too high. The moduli are Voigt's averages, an upper bound. Neighbours are counted within 1.32 times the cation's usual distance to its three nearest anions, and their means are over the cations. The mean bond length averages each kind of bond's median. The formation energy is from the elements' crystals and molecules, whose runs had their own cutoff and k-meshes, with no correction. The electrons' responses are plain r²SCAN's. The spectrum is of independent electrons on a finer mesh, with the empty bands raised by HSE06's shift. Tauc's line is fitted where α is 30,000 to 200,000 per cm, and no gap is given where it ends well below the cells' lowest transitions. The index is at 633 nm, from ε∞ in a finite field, with that spectrum's dispersion.", "check_against_measurements": {"summary": "Against measurements on dense films and bulk glasses of oxides and oxynitrides, this method's mean error, and its root-mean-square error in a change, were: density 1% low and 5% (45 cases); Young's modulus 18% low and 21% (29 cases); index 1% high and 3% (34 cases); dielectric constant κ 3% low and 37% (76 cases); Tauc gap 13% low and 23% (31 cases, and 1 with no value). Over amorphous materials of all sorts, they were 1% high and 2% for 50 bond lengths, and 1% high and 13% for 53 coordination numbers. No formation energy or thermal conductivity was compared.", "properties": {"density": {"bar": "met", "least_change_taken_as_resolved": "12%"}, "Young's modulus": {"bar": "missed, with an error in a change of 21% (23% among films), against a bar of 11% and 64% for predicting no change", "least_change_taken_as_resolved": "26%"}, "refractive index": {"bar": "missed, with an error in a change of 4.1% among films, against a bar of 3.5% and 19% for predicting no change", "least_change_taken_as_resolved": "7%"}, "dielectric constant κ": {"bar": "missed, with an error in a change of 37% (45% among films), against a bar of 15% and 90% for predicting no change", "least_change_taken_as_resolved": "57%"}, "Tauc gap": {"bar": "missed, with an error in a change of 23%, against a bar of 9% and 39% for predicting no change", "least_change_taken_as_resolved": "26%"}, "mean bond length": {"bar": "missed, with an error in a change of 2.7% among films, against a bar of 2% and 22% for predicting no change", "least_change_taken_as_resolved": "4%"}, "mean coordination number": {"bar": "missed, with an error in a change of 13% (15% among films), against a bar of 10% and 69% for predicting no change", "least_change_taken_as_resolved": "17%"}}}, "atoms_in_the_cell": {"Al": 12, "O": 68, "Ta": 20}, "density_g_per_cm3": 6.531, "youngs_modulus_gpa": 108.054, "mean_coordination": 5.312, "mean_bond_length_angstrom": 1.912, "formation_energy_ev_per_atom": -3.093, "static_dielectric_constant": 13.32, "refractive_index": 1.986, "tauc_gap_ev": 4.938, "bulk_modulus_gpa": 75.785, "shear_modulus_gpa": 42.798, "electronic_dielectric_constant": 3.807, "hse06_gap_between_levels_at_gamma_ev": 4.781, "failures": [], "structure_from_the_learned_potential": {"cubic_cell_side_angstrom": 10.878, "positions_angstrom": {"Al": [[7.412, 6.155, 1.35], [9.447, 3.6, 9.403], [9.991, 1.103, 8.06], [3.636, 2.751, 1.183], [0.776, 1.729, 10.81], [0.765, 9.825, 9.815], [3.235, 2.126, 3.814], [7.391, 0.046, 6.223], [3.029, 3.116, 6.976], [8.111, 2.031, 3.626], [7.831, 5.191, 7.423], [7.07, 1.922, 8.235]], "O": [[7.807, 7.969, 1.186], [2.563, 1.927, 10.872], [8.671, 9.764, 5.731], [0.885, 8.048, 4.414], [8.309, 0.73, 7.659], [5.866, 1.29, 9.408], [4.825, 10.594, 4.824], [6.744, 5.34, 5.899], [7.372, 0.697, 4.511], [7.008, 5.825, 3.019], [9.571, 2.279, 2.731], [2.494, 9.46, 2.067], [9.553, 4.763, 3.486], [0.958, 5.278, 5.112], [8.013, 3.594, 0.988], [9.288, 5.037, 6.31], [7.935, 7.08, 7.651], [3.516, 4.591, 0.664], [6.072, 9.907, 2.405], [6.721, 9.144, 9.538], [4.598, 7.92, 7.318], [5.24, 2.684, 0.466], [1.557, 3.94, 7.328], [7.027, 3.62, 7.618], [2.296, 6.75, 6.829], [0.471, 5.879, 8.877], [2.625, 2.122, 5.531], [9.172, 5.855, 1.128], [3.303, 5.47, 9.212], [2.441, 10.31, 6.098], [5.031, 2.404, 4.407], [10.482, 3.096, 10.759], [4.098, 10.424, 8.092], [3.586, 8.161, 5.047], [0.674, 6.724, 1.719], [6.2, 1.556, 6.653], [5.73, 6.599, 9.143], [3.385, 2.096, 8.331], [7.521, 0.185, 0.411], [6.042, 5.502, 0.533], [2.44, 10.293, 10.182], [4.393, 4.049, 6.452], [10.285, 7.842, 6.755], [1.891, 0.764, 3.559], [6.904, 1.747, 2.346], [0.793, 8.362, 8.824], [3.029, 6.938, 0.953], [9.499, 7.847, 10.101], [4.74, 10.372, 0.174], [8.075, 2.474, 9.65], [8.769, 7.254, 4.508], [6.265, 9.602, 6.738], [3.016, 5.978, 3.503], [0.131, 0.285, 6.947], [0.416, 0.738, 1.364], [10.101, 2.875, 7.93], [0.029, 2.407, 5.301], [0.757, 4.22, 1.754], [0.039, 0.574, 9.555], [10.861, 10.419, 4.361], [5.145, 8.006, 0.606], [7.6, 3.414, 4.592], [3.319, 7.957, 9.669], [4.144, 1.264, 2.392], [2.922, 3.451, 2.697], [8.914, 5.236, 8.921], [0.378, 9.155, 0.545], [10.04, 8.913, 2.689]], "Ta": [[2.167, 6.871, 4.931], [9.894, 7.056, 8.492], [5.98, 3.313, 5.851], [3.403, 8.99, 0.456], [10.082, 7.69, 1.194], [4.521, 6.185, 10.624], [2.145, 6.807, 8.628], [8.079, 5.467, 4.455], [3.986, 0.769, 9.441], [5.63, 0.575, 3.371], [0.804, 10.269, 2.502], [6.639, 9.41, 0.618], [9.778, 3.884, 1.795], [6.32, 8.06, 8.095], [9.9, 8.641, 5.058], [1.177, 0.692, 5.464], [6.962, 2.086, 0.372], [2.265, 5.341, 1.916], [4.192, 9.515, 6.273], [0.082, 4.006, 6.216]]}}, "structure_relaxed_by_dft": {"cubic_cell_side_angstrom": 10.855, "positions_angstrom": {"Al": [[7.398, 6.145, 1.346], [9.434, 3.603, 9.38], [9.964, 1.101, 8.049], [3.623, 2.753, 1.187], [0.769, 1.731, 10.797], [0.777, 9.8, 9.795], [3.226, 2.113, 3.817], [7.362, 0.054, 6.205], [3.011, 3.119, 6.979], [8.081, 2.03, 3.614], [7.807, 5.198, 7.416], [7.054, 1.921, 8.212]], "O": [[7.804, 7.947, 1.189], [2.551, 1.916, 0.004], [8.636, 9.748, 5.707], [0.889, 8.061, 4.395], [8.287, 0.725, 7.636], [5.878, 1.287, 9.398], [4.789, 10.598, 4.825], [6.714, 5.347, 5.9], [7.347, 0.702, 4.503], [6.981, 5.812, 3.009], [9.538, 2.266, 2.722], [2.507, 9.436, 2.095], [9.547, 4.75, 3.499], [0.952, 5.269, 5.069], [7.999, 3.587, 0.971], [9.256, 5.031, 6.298], [7.934, 7.072, 7.63], [3.498, 4.577, 0.651], [6.073, 9.873, 2.411], [6.719, 9.117, 9.518], [4.561, 7.909, 7.326], [5.209, 2.661, 0.447], [1.536, 3.952, 7.305], [7.008, 3.62, 7.605], [2.281, 6.725, 6.793], [0.48, 5.859, 8.882], [2.606, 2.118, 5.537], [9.156, 5.834, 1.133], [3.325, 5.434, 9.162], [2.413, 10.266, 6.1], [5.009, 2.399, 4.397], [10.464, 3.098, 10.73], [4.105, 10.422, 8.089], [3.598, 8.146, 5.015], [0.682, 6.695, 1.723], [6.171, 1.56, 6.645], [5.74, 6.575, 9.118], [3.377, 2.104, 8.327], [7.528, 0.186, 0.416], [6.042, 5.466, 0.521], [2.453, 10.266, 10.164], [4.359, 4.061, 6.438], [10.273, 7.827, 6.734], [1.898, 0.757, 3.561], [6.873, 1.75, 2.332], [0.804, 8.343, 8.796], [3.038, 6.926, 0.964], [9.486, 7.844, 10.09], [4.754, 10.338, 0.171], [8.074, 2.466, 9.62], [8.754, 7.24, 4.497], [6.247, 9.58, 6.717], [3.05, 5.954, 3.502], [0.106, 0.263, 6.936], [0.405, 0.744, 1.364], [10.08, 2.873, 7.904], [0.002, 2.395, 5.265], [0.765, 4.182, 1.751], [0.046, 0.572, 9.54], [10.823, 10.421, 4.342], [5.153, 7.976, 0.613], [7.56, 3.412, 4.58], [3.326, 7.918, 9.66], [4.125, 1.26, 2.377], [2.92, 3.448, 2.705], [8.9, 5.233, 8.908], [0.42, 9.125, 0.554], [10.014, 8.903, 2.682]], "Ta": [[2.176, 6.872, 4.904], [9.886, 7.047, 8.474], [5.954, 3.327, 5.843], [3.398, 8.953, 0.476], [10.063, 7.676, 1.191], [4.52, 6.16, 10.589], [2.157, 6.775, 8.598], [8.06, 5.461, 4.443], [3.979, 0.78, 9.453], [5.611, 0.574, 3.361], [0.812, 10.247, 2.5], [6.627, 9.391, 0.618], [9.756, 3.879, 1.792], [6.31, 8.046, 8.066], [9.88, 8.636, 5.038], [1.158, 0.696, 5.462], [6.945, 2.071, 0.355], [2.261, 5.323, 1.928], [4.171, 9.5, 6.266], [0.07, 4.002, 6.174]]}}, "run_times": ["melt and quench on the learned potential PET-MAD-S 1.6, 2 runs (100 atoms): 3,016 to 3,262 s each on 4 vCPUs (Intel Xeon).", "r²SCAN+rVV10 relaxation in VASP, 6 runs (99 to 100 atoms): 452 to 1,329 s each on 16 vCPUs (AMD EPYC, Intel Xeon).", "r²SCAN response to a field in VASP, 4 runs (99 to 100 atoms): 1,564 to 2,520 s each on 16 vCPUs (AMD EPYC).", "r²SCAN+rVV10 force constants in VASP, 4 runs (99 to 100 atoms): 683 to 881 s each on 16 vCPUs (AMD EPYC).", "r²SCAN+rVV10 elastic constants in VASP, 6 runs (99 to 100 atoms): 867 to 1,832 s each on 16 vCPUs (AMD EPYC, Intel Xeon).", "HSE06 levels in VASP, 4 runs (99 to 100 atoms): 171 to 241 s each on 16 vCPUs (AMD EPYC).", "r²SCAN optical spectrum in VASP, 4 runs (99 to 100 atoms): 556 to 1,063 s each on 16 vCPUs (AMD EPYC, Intel Xeon).", "melt and quench on the learned potential PET-MAD-S 1.6 (with VASP's single points, to correct its pressure), 4 runs (99 to 100 atoms): 3,087 to 6,760 s each on 4 vCPUs (AMD EPYC, Intel Xeon).", "r²SCAN response to a field in VASP (again, by damped steps, as the Born charges had missed their sum rule), 2 runs (99 to 100 atoms): 4,012 to 4,530 s each on 16 vCPUs (AMD EPYC)."]}